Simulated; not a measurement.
{"formula": "Y12Co6Sn", "space_group": "Im-3", "property": "orbital make-up of the electronic states", "method": {"name": "r²SCAN, with Löwdin's projections of the states", "program": "our DFT code", "known_error": "In our tests on 61 crystals, our DFT code and VASP agreed within 0.05 eV on a centre and 1 point on a share nine times in ten, but another choice of orbitals often changes a share by 10 to 60% of itself, and typically moves a centre by 0.1 eV, or by 0.3 for an early metal's d and 0.7 for a metal's p."}, "notes": ["Our DFT code projects the states on free atoms' orbitals, made orthogonal by Löwdin's method, and our own script averages over energy, so counts and shares are approximate.", "A shell's centre is the mean energy of the middle 80% of its filled states, over all its element's atoms, and its marks are the means around their 10% and 90% points. Its count includes its share of the bonds, so a formally empty shell has one too.", "Energies are from the Fermi level, and states are counted down to −12 eV, or −17 for Y 4d, Sn 5s and Sn 5p. A shell may have gaps between its marks, so its centre is a mean and needn't be a level. Weight in a distant band can pull a mark far out, and the centre too.", "Densities of states are of both spins, and are converged to about 5%, except beside narrow peaks and in dips. Those at the Fermi level are averaged over about 0.1 eV, so beside a steep edge they take in its tail.", "The rest of the states lies in shells that aren't named, such as most elements' outer s, or in no orbital, as between the atoms. Most metals' empty p shells aren't projected on, so their neighbours' counts and shares take in part of that weight.", "The d shell of Y is wide enough to take in part of the neighbours' states, so its weight in the filled states and at the Fermi level can be too high.", "These states are calculated without spin–orbit coupling, which would split Sn 5p.", "The remaining notes are on the crystal's structure and ground state.", "r²SCAN puts the magnetic metals Cr, Fe and Co too low in energy beside many of their compounds, so one that has been made can seem unstable, most of all where that element is among its competing phases.", "r²SCAN can give a metal moments that are too large, or that the real one lacks, and can choose the wrong order."], "values": {"filled_shells": {"Y 4d": {"electrons_per_atom": 2.1, "centre_eV": -1.49, "lower_mark_eV": -3.1, "upper_mark_eV": -0.3}, "Co 3d": {"electrons_per_atom": 7.9, "centre_eV": -1.77, "lower_mark_eV": -3.0, "upper_mark_eV": -0.7}, "Sn 5s": {"electrons_per_atom": 1.4, "centre_eV": -7.48, "lower_mark_eV": -7.6, "upper_mark_eV": -5.7}, "Sn 5p": {"electrons_per_atom": 3.3, "centre_eV": -2.07, "lower_mark_eV": -3.3, "upper_mark_eV": -0.8}}, "states_at_the_fermi_level_per_eV_per_atom": 0.53, "mean_states_per_eV_per_atom_in_ranges_from_the_fermi_level": {"−1.5 to 0 eV": 1.24, "−0.3 to 0 eV": 0.77, "0 to 0.3 eV": 0.51, "0 to 1.5 eV": 1.02}, "shares_at_the_fermi_level_percent": {"Y 4d": 59, "Co 3d": 26, "Sn 5p": 1, "the rest": 14}, "states_at_the_fermi_level_per_eV_per_atom_of_its_element": {"Y 4d": 0.5, "Co 3d": 0.45, "Sn 5s": 0.004, "Sn 5p": 0.094}}, "structure": {"cell": {"a": 9.727}, "sites": [["Y", "24g", 0, 0.1931, 0.3024], ["Co", "12e", 0.1108, 0, 0.5], ["Sn", "2a", 0, 0, 0]], "relaxed_in": "r²SCAN", "starting_structure": "a calculated one from the Alexandria database"}, "ground_state": {"method": "r²SCAN", "program": "our DFT code", "energy_above_hull_meV_per_atom": 13, "magnetic_order": "ferrimagnetic"}, "notes_on_the_results": {"notes": ["Within 1.5 eV of the Fermi level the density of states, per eV and atom and averaged over about 0.1 eV, is highest (1.77) at −1.10 eV. It stays above half of that from −2.58 to −0.23 eV, which reaches beyond those 1.5 eV. Within 1.5 eV of the Fermi level it is lowest (0.46) at +0.10 eV."]}, "run_times": {"this_property": ["Our DFT code, r²SCAN single point with density of states (19 atoms, 5×5×5 k-mesh, 10×10×10 k-mesh for the density of states, spin-polarised): 1.8 min on 16 vCPUs (AMD EPYC)."]}}